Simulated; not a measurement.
{"formula": "LaZrOSe2", "space_group": "C2/m", "property": "relaxed structure and formation energy", "method": {"name": "r²SCAN", "program": "dft", "known_error": "On compounds other than oxides and halides in our tests, it missed measured formation enthalpies by 0.06 eV per atom and volumes by 1.6% on average. Its competing phases and elements may have used any of our builds. Put on one zero, their energies agreed within 0.13 meV per atom in nine of ten, but about one magnetic run in fifty ended in another state."}, "notes": ["A learned potential took the relaxation's first steps, and DFT finished it. No distortion of lower symmetry was looked for, except any that an order of spins or orbitals brings, so the crystal may be unstable against one.", "The hull is built from a list of measured and predicted phases of these elements, in the same method. Most of those were relaxed by a learned potential and then loosely by DFT, which in a few left the potential's cell as it was.", "In our tests the cohesive energies of 22 transition metals missed by 0.4 eV per atom on average, and a compound carries its elements' errors in proportion.", "A label such as Zr1 counts that element's sites, in the structure's order.", "Our list of phases has no other structure of this formula, so none was compared.", "r²SCAN can give a metal moments that are too large, or that the real one lacks, and can choose the wrong order."], "caution": "Some of these results are doubtful; see the notes after them.", "structure": {"cell": {"a": 12.16, "b": 3.911, "c": 9.012, "beta": 92.45}, "sites": [["La", "4i", 0.2298, 0, 0.3064], ["Zr", "2a", 0, 0, 0], ["Zr", "2d", 0, 0.5, 0.5], ["O", "4i", 0.3357, 0, 0.5577], ["Se", "4i", 0.0601, 0, 0.7073], ["Se", "4i", 0.354, 0, 0.9383]], "relaxed_in": "r²SCAN", "before_relaxation": {"source": "a calculated one from the Open Quantum Materials Database", "space_group": "C2/m", "cell": {"a": 12.188, "b": 3.883, "c": 8.984, "beta": 91.67}, "sites": [["La", "4i", 0.232, 0, 0.304], ["Zr", "2a", 0, 0, 0], ["Zr", "2d", 0, 0.5, 0.5], ["O", "4i", 0.3344, 0, 0.561], ["Se", "4i", 0.0588, 0, 0.7078], ["Se", "4i", 0.3522, 0, 0.9409]]}}, "values": {"formation_energy_eV_per_atom": -2.484, "energy_above_hull_meV_per_atom": 123, "cohesive_energy_eV_per_atom": 5.99, "band_gap_eV": 0.0, "states_at_fermi_level_per_eV_per_atom": 0.06, "unenhanced_sommerfeld_coefficient_mJ_per_K2_per_mol_of_atoms": 0.13, "density_g_per_cm3": 6.27, "volume_Å3_per_atom": 21.41, "magnetic_order": "ferrimagnetic", "kind_of_order_is_decided_in_this_method": false, "net_moment_μB_per_formula_unit": 0.0, "dimensions_of_bonding": 3, "is_polar": false, "nearest_neighbours_Å": {"Zr–O": 2.09, "La–O": 2.46, "Zr–Se": 2.68}, "neighbours": {"La": "3 O (2 at 2.46 and 1 at 2.56 Å), 6 Se at 3.09 to 3.70 Å and 1 Zr at 3.65 Å [1 more Se at 4.24 Å]", "Zr1": "6 Se (4 at 2.68 and 2 at 2.77 Å) [ZrSe₆ octahedron, angles 86 to 94°]", "Zr2": "2 O at 2.09 Å (180° apart) and 4 Se at 2.78 Å [ZrO₂Se₄ octahedron, angles 87 to 93°]", "O": "1 Zr at 2.09 Å and 3 La (2 at 2.46 and 1 at 2.56 Å)", "Se1": "3 Zr (1 at 2.77 and 2 at 2.78 Å) and 3 La (2 at 3.22 and 1 at 3.52 Å)", "Se2": "2 Zr at 2.68 Å (94° apart) and 3 La (2 at 3.09 and 1 at 3.70 Å)"}, "shortest_distances_of_other_pairs_Å": {"La–La": 3.91, "Zr–Zr": 3.91}, "lowest_mixture_of_other_formulas": [{"formula": "La2Se3", "space_group": "Pnma", "share_of_atoms": 0.5, "formation_energy_eV_per_atom": -2.348, "structure_is_by_analogy": true}, {"formula": "ZrO2", "space_group": "P2_1/c", "share_of_atoms": 0.3, "formation_energy_eV_per_atom": -3.742, "structure_is_from": "the Materials Project"}, {"formula": "ZrSe", "space_group": "P-6m2", "share_of_atoms": 0.2, "formation_energy_eV_per_atom": -1.554, "structure_is_from": "the Materials Project"}], "energy_above_that_mixture_meV_per_atom": 123}, "notes_on_the_results": {"notes": ["The states at the Fermi level are averaged over about 0.1 eV. Its bands overlap so little that this average may be what gives it most of them, so they and the Sommerfeld coefficient are only rough.", "Another order lies about as low in the rougher runs, and the net moment is small, so the kind of order isn't decided.", "Through its 3 O and 6 Se, La shares faces with 2 La and 2 Zr, edges with 4 La and 4 Zr, and corners with 4 La and 4 Zr. Through its 6 Se, Zr1 shares faces with 2 La, edges with 4 La and 2 Zr, and corners with 4 La and 4 Zr (Zr–Se–Zr 125°). Through its 2 O and 4 Se, Zr2 shares faces with 2 La, edges with 4 La and 2 Zr, and corners with 4 La and 4 Zr (Zr–Se–Zr 125°).", "The formation energy is relative to double hcp La, ω-Zr (lower in r²SCAN than its usual form), O₂ molecules and trigonal Se.", "In its magnetic order, a distortion shifts atoms by up to 0.02 Å, which is averaged out in the structure that is given.", "Any gap is under 0.05 eV, as the valence and conduction bands touch or nearly do. They are at most 0.01 eV apart.", "Its bands, in r²SCAN, touch or overlap only slightly, and that functional can close a real gap."]}, "run_times": {"relaxation_and_ground_state": ["The learned potential PET-MAD, first guess at the structure, which DFT may not use (10 atoms): 13 s on 4 vCPUs (AMD EPYC).", "r²SCAN single point, 2 runs (10 atoms): 13 s (240 k-points, light settings) and 16 s (48 k-points, spin-polarised) on 4 vCPUs (Intel Xeon).", "r²SCAN single point, 15 runs (spin-polarised): from 8 s (10 atoms, 240 k-points, light settings) to 3.2 min (40 atoms, 120 k-points) on 16 vCPUs (AMD EPYC), summing to 12 min.", "r²SCAN relaxation, 5 runs (spin-polarised): from 25 s (10 atoms, 200 k-points, 5 steps) to 3.5 min (40 atoms, 48 k-points, 5 steps) on 16 vCPUs (AMD EPYC), summing to 8.8 min.", "r²SCAN single point (20 atoms, 120 k-points, spin-polarised, light settings): 2.4 min on 16 vCPUs (AMD EPYC).", "r²SCAN single point with band energies, 4 runs (40 atoms, 120 k-points, spin-polarised): from 3.0 min (bands at 62 k-points) to 10 min (bands at 180 k-points) on 16 vCPUs, summing to 21 min.", "Together these used 12 vCPU-hours."]}}